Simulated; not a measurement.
{"formula": "KO2", "space_group": "Immm", "property": "relaxed structure and ground state", "method": {"name": "r²SCAN+D3", "program": "dft", "in_general": "The crystal is relaxed with density functional theory in a plane-wave PAW code, using r²SCAN+D3, with spin. That is r²SCAN, a meta-GGA functional, with the D3(BJ) correction for dispersion forces. DFT starts from a learned potential's guess (PET-MAD or PET-OMat) where that lies near the starting structure, and from the starting structure too where the guess goes far. A few collinear magnetic orders are tried wherever a moment survives, and the relaxation keeps the starting symmetry unless such an order lowers it. All this is at 0 K, for perfectly ordered crystals, without zero-point energy, spin–orbit coupling or a Hubbard U. D3 adds an attraction between pairs of atoms, whose strength goes by their elements and their numbers of neighbours. It is used with Becke–Johnson damping and without its three-body term. D4 has one, but its pair terms differ too, since they depend on charges and have other fitted numbers. In the binding between layers, chains or molecules, that difference outweighed the triples in about half of 38 crystals that we compared. For some elements the pairs' strength can change abruptly with the number of neighbours, which put steps of up to 75 meV per atom in the energies of their measured crystals as we scaled the cells. Such steps turned up with Cr, Mn, Fe, Co, Ni, Ge, Mo, Tc, Ru, Pd, In, Sn, W, Re, Tl and Pb, though seldom with some of them.", "caveats": ["The ground state's runs didn't search the filling of the open d or f shell, so a state of lower energy, perhaps with a gap, may have been missed."]}, "caution": "Some of these results are doubtful; see the notes after them.", "values": {"volume_Å3_per_atom": 16.42, "density_g_per_cm3": 2.4, "formation_energy_eV_per_atom": -0.991, "band_gap_eV": 0.0, "magnetic_order": "ferromagnetic", "net_spin_moment_μB_per_formula_unit": 1.0, "largest_atomic_spin_moment_μB": 0.32}, "structure": {"cell": {"a": 3.645, "b": 4.051, "c": 6.67}, "sites": [["K", "2a", 0, 0, 0], ["O", "4i", 0, 0, 0.4001]], "relaxed_in": "r²SCAN+D3", "starting_structure": "a measured one from the Crystallography Open Database", "before_relaxation": {"space_group": "I4/mmm", "cell": {"a": 4.033, "c": 6.699}, "sites": [["K", "2a", 0, 0, 0], ["O", "4e", 0, 0, 0.4045]]}}, "measured": ["Measured at an unlisted temperature, in space group I4/mmm: a = 4.033 Å and c = 6.699 Å (Abrahams and Kalnajs, Acta Crystallographica 8, 503, 1955; COD 2310803). The relaxed volume is 9.6% smaller. The relaxed crystal is less symmetric than the measured one: its cell's shape differs by strains of up to 6.8%, and its atoms are displaced by up to 0.03 Å."], "notes_on_the_results": {"notes": ["Relaxed KO₂: space group Immm, 3 atoms in the primitive cell, 16.42 Å³ per atom, 2.40 g/cm³", "The crystal began in space group I4/mmm with 3 atoms in the primitive cell, and lost some of that symmetry.", "Neighbours: K has 10 O (2 at 2.67 and 8 at 2.81 Å). O has 1 O at 1.33 Å and 5 K (1 at 2.67 and 4 at 2.81 Å). The shortest K–K distance is 3.65 Å.", "Formation energy: −0.991 eV per atom, from bcc K (space group Im-3m) and O₂ molecules.", "Magnetism: undecided, since the lowest states are too close to rank with confidence. One has opposed spins and no net moment, and the results here are for another, which is ferromagnetic, with a net moment of 1.00 μB per formula unit (μ₀M = 0.237 T). The moments within atomic spheres, whose radii are about 0.4 of each atom's shortest bond and so grow with it, are O 0.32 μB.", "This is the lowest state found from six collinear starts. On the structure to which parallel spins first relaxed, rougher runs with fewer k-points give the states these energies in meV per O, by the share of O–O pairs that are opposed: half at 3.35 Å, half at 3.83 Å and half at 6.51 Å, −6.2; parallel, 0; half at 3.35 Å, all at 3.83 Å and all at 6.51 Å, +21; all at 3.35 Å, none at 3.83 Å and none at 6.51 Å, +58. With each relaxed and with the full k-points, the best other state lies 3.2 meV per O higher. The list leaves out further states, from +70 up.", "Parallel spins gain 21 meV per O by a distortion that changes the crystal's symmetry, to which an opposed order led, and the comparison allows for that.", "Band gap (r²SCAN+D3): none, or under 0.05 eV, as the valence and conduction bands touch or nearly do. They are at most 0.02 eV apart, and the search goes no further. The density of states at the Fermi level, averaged over about 0.1 eV, is 0.08 per eV per atom. Its spin polarisation is 100%, in favour of the minority spin. It is a half-metal: the majority spin has a gap of 5.22 eV, with the Fermi level 0.65 eV above the gap's lower edge. But its O₂ or O₃ groups have unpaired electrons, which r²SCAN+D3 spreads into a band. The superoxides of K, Rb and Cs are really insulators (Kováčik et al., 2012, arXiv:1206.1423), and this crystal may well be one too."]}, "run_times": {"this_calculation": ["r²SCAN+D3 single point, 8 runs: from 2 s (3 atoms, 432 k-points, light settings) to 14 s (6 atoms, 256 k-points, spin-polarised, light settings) on 4 vCPUs, summing to 49 s.", "r²SCAN+D3 single point, 4 runs (spin-polarised): from 7 s (12 atoms, 128 k-points, light settings) to 19 s (3 atoms, 4,320 k-points) on 16 vCPUs (AMD EPYC), summing to 45 s.", "r²SCAN+D3 relaxation (3 atoms, 800 k-points, spin-polarised, 5 steps): 14 s on 4 vCPUs (Intel Xeon).", "r²SCAN+D3 relaxation, 5 runs (spin-polarised): from 6 s (6 atoms, 192 k-points, 2 steps) to 19 s (3 atoms, 4,500 k-points, 5 steps) on 16 vCPUs, summing to 55 s.", "r²SCAN+D3 single point with band energies, 5 runs (3 atoms, 4,320 k-points, spin-polarised): from 12 s (bands at 20 k-points) to 24 s (bands at 1,180 k-points) on 16 vCPUs (AMD EPYC), summing to 84 s.", "s-dftd3, D3 dispersion energies at several volumes (6 atoms): 2 s on 4 vCPUs (AMD EPYC).", "Together these used 53 vCPU-minutes."]}}